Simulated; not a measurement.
{"formula": "Ni4Cu5", "space_group": "I4/mmm", "property": "relaxed structure and formation energy", "method": {"name": "r²SCAN", "program": "dft", "known_error": "On magnetic metals in our tests, it missed measured formation enthalpies by 0.08 eV per atom and volumes by 2% on average. Its competing phases and elements may have used any of our builds. Put on one zero, their energies agreed within 0.13 meV per atom in nine of ten, but about one magnetic run in fifty ended in another state."}, "notes": ["A learned potential took the relaxation's first steps, and DFT finished it. No distortion of lower symmetry was looked for, except any that an order of spins or orbitals brings, so the crystal may be unstable against one.", "The hull is built from a list of measured and predicted phases of these elements, in the same method. Most of those were relaxed by a learned potential and then loosely by DFT, which in a few left the potential's cell as it was.", "In our tests the cohesive energies of 22 transition metals missed by 0.4 eV per atom on average, and a compound carries its elements' errors in proportion.", "The states at the Fermi level are averaged over about 0.1 eV.", "A label such as Cu1 counts that element's sites, in the structure's order.", "The formation energy is relative to ferromagnetic fcc Ni and fcc Cu."], "caution": "Some of these results are doubtful; see the notes after them.", "structure": {"cell": {"a": 7.468, "c": 3.533}, "sites": [["Ni", "8h", 0.3335, 0.3335, 0], ["Cu", "2a", 0, 0, 0], ["Cu", "8i", 0.3317, 0, 0]], "relaxed_in": "r²SCAN", "before_relaxation": {"source": "a calculated one from the Alexandria database", "space_group": "I4/mmm", "cell": {"a": 7.574, "c": 3.568}, "sites": [["Ni", "8h", 0.333, 0.333, 0], ["Cu", "2a", 0, 0, 0], ["Cu", "8i", 0.3311, 0, 0]]}}, "values": {"formation_energy_eV_per_atom": 0.055, "energy_above_hull_meV_per_atom": 55, "cohesive_energy_eV_per_atom": 4.18, "band_gap_eV": 0.0, "states_at_fermi_level_per_eV_per_atom": 0.84, "unenhanced_sommerfeld_coefficient_mJ_per_K2_per_mol_of_atoms": 1.98, "density_g_per_cm3": 9.31, "volume_Å3_per_atom": 10.95, "magnetic_order": "ferromagnetic", "kind_of_order_is_decided_in_this_method": true, "net_moment_μB_per_formula_unit": 1.69, "dimensions_of_bonding": 3, "is_polar": false, "nearest_neighbours_Å": {"Cu–Cu": 2.48, "Ni–Ni": 2.49}, "neighbours": {"Ni": "4 Ni (2 at 2.49 and 2 at 2.50 Å) and 8 Cu at 2.49 Å [cuboctahedron]", "Cu1": "4 Cu at 2.48 Å and 8 Ni at 2.49 Å [cuboctahedron]", "Cu2": "6 Cu (1 at 2.48 and 5 at 2.51 Å) and 6 Ni at 2.49 Å [cuboctahedron]"}, "lowest_mixture_of_other_formulas": [{"formula": "Cu", "share_of_atoms": 0.556}, {"formula": "Ni", "share_of_atoms": 0.444}], "energy_above_that_mixture_meV_per_atom": 55}, "notes_on_the_results": {"notes": ["Another structure of this formula, one from Alexandria in space group I4/mmm too but with its atoms arranged differently, lies 11 meV per atom below the crystal. That structure has a formation energy of 0.044 eV per atom and 11.0 Å³ per atom, and is listed with 9 atoms in its primitive cell. On its own mesh of k-points, that structure's gap is zero in r²SCAN.", "DFT often gives a metal weak moments that the real one lacks, so this one's may not be real."]}, "run_times": {"relaxation_and_ground_state": ["The learned potential PET-OMat, first guess at the structure, which DFT may not use (9 atoms): 8 s on 4 vCPUs (AMD EPYC).", "r²SCAN single point, 7 runs (9 atoms): from 14 s (320 k-points, light settings) to 80 s (1,029 k-points, spin-polarised) on 4 vCPUs (Intel Xeon), summing to 3.7 min.", "r²SCAN single point, 5 runs (spin-polarised): from 7 s (18 atoms, 160 k-points, light settings) to 83 s (36 atoms, 192 k-points, light settings) on 16 vCPUs, summing to 3.3 min.", "r²SCAN relaxation, 3 runs (spin-polarised): from 13 s (9 atoms, 375 k-points, 6 steps) to 29 s (18 atoms, 192 k-points, 5 steps) on 16 vCPUs (Intel Xeon), summing to 56 s.", "r²SCAN single point, 3 runs (spin-polarised, light settings): from 1.8 min (18 atoms, 160 k-points) to 6.9 min (9 atoms, 320 k-points) on 4 vCPUs (Intel Xeon), summing to 11 min.", "r²SCAN single point, 3 runs (18 atoms, 180 k-points, spin-polarised, light settings): 21 s to 2.2 min each on 16 vCPUs, summing to 3.0 min.", "r²SCAN single point with band energies (9 atoms, 1,296 k-points, bands at 229 k-points, spin-polarised): 30 s on 16 vCPUs (Intel Xeon).", "Together these used 3.1 vCPU-hours."]}}